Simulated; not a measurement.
{"formula": "CaLaRh2Al4", "space_group": "Amm2", "property": "relaxed structure and formation energy", "method": {"name": "r²SCAN", "program": "dft", "known_error": "On alloys and other crystals with few anions or none in our tests, it missed measured formation enthalpies by 0.05 eV per atom and volumes by 1.5% on average. Its competing phases and elements may have used any of our builds. Put on one zero, their energies agreed within 0.13 meV per atom in nine of ten, but about one magnetic run in fifty ended in another state."}, "notes": ["A learned potential took the relaxation's first steps, and DFT finished it. No distortion of lower symmetry was looked for, except any that an order of spins or orbitals brings, so the crystal may be unstable against one.", "The hull is built from a list of measured and predicted phases of these elements, in the same method. Most of those were relaxed by a learned potential and then loosely by DFT, which in a few left the potential's cell as it was.", "In our tests the cohesive energies of 22 transition metals missed by 0.4 eV per atom on average, and a compound carries its elements' errors in proportion.", "The states at the Fermi level are averaged over about 0.1 eV.", "A label such as Rh1 counts that element's sites, in the structure's order.", "The formation energy is relative to fcc Ca, double hcp La, fcc Rh and fcc Al.", "Our list of phases has no other structure of this formula, so none was compared."], "structure": {"cell": {"a": 7.333, "b": 4.221, "c": 10.398}, "sites": [["Ca", "2a", 0, 0, 0], ["La", "2b", 0.5, 0, 0.1072], ["Rh", "2a", 0, 0, 0.2709], ["Rh", "2b", 0.5, 0, 0.8427], ["Al", "4c", 0.1868, 0, 0.7252], ["Al", "4c", 0.3024, 0, 0.385]], "relaxed_in": "r²SCAN", "before_relaxation": {"source": "a calculated one from the Open Quantum Materials Database", "space_group": "Amm2", "cell": {"a": 7.36, "b": 4.235, "c": 10.37}, "sites": [["Ca", "2a", 0, 0, 0], ["La", "2b", 0.5, 0, 0.1136], ["Rh", "2a", 0, 0, 0.2739], ["Rh", "2b", 0.5, 0, 0.8453], ["Al", "4c", 0.1882, 0, 0.7232], ["Al", "4c", 0.3015, 0, 0.3932]]}}, "values": {"formation_energy_eV_per_atom": -0.786, "energy_above_hull_meV_per_atom": 6, "cohesive_energy_eV_per_atom": 4.69, "band_gap_eV": 0.0, "states_at_fermi_level_per_eV_per_atom": 0.4, "unenhanced_sommerfeld_coefficient_mJ_per_K2_per_mol_of_atoms": 0.95, "density_g_per_cm3": 5.08, "volume_Å3_per_atom": 20.12, "magnetic_order": "none", "dimensions_of_bonding": 3, "is_polar": true, "nearest_neighbours_Å": {"Rh–Al": 2.52, "La–Rh": 2.75, "Ca–Rh": 2.82}, "neighbours": {"Ca": "3 Rh (1 at 2.82 and 2 at 3.18 Å) and 10 Al (2 at 3.17, 4 at 3.29 and 4 at 3.44 Å)", "La": "3 Rh (1 at 2.75 and 2 at 3.23 Å) and 10 Al (2 at 3.23, 4 at 3.35 and 4 at 3.45 Å)", "Rh1": "6 Al (2 at 2.52 and 4 at 2.56 Å) and 3 Ca (1 at 2.82 and 2 at 3.18 Å)", "Rh2": "6 Al at 2.60 Å and 3 La (1 at 2.75 and 2 at 3.23 Å)", "Al1": "3 Rh (2 at 2.56 and 1 at 2.60 Å), 3 Al (1 at 2.74 and 2 at 2.82 Å), 3 Ca (1 at 3.17 and 2 at 3.44 Å) and 2 La at 3.35 Å", "Al2": "3 Rh (1 at 2.52 and 2 at 2.60 Å), 3 Al (2 at 2.82 and 1 at 2.90 Å), 3 La (1 at 3.23 and 2 at 3.45 Å) and 2 Ca at 3.29 Å"}, "shortest_distances_of_other_pairs_Å": {"Ca–La": 3.83}, "lowest_mixture_of_other_formulas": [{"formula": "LaRhAl2", "space_group": "Cmcm", "share_of_atoms": 0.5, "formation_energy_eV_per_atom": -0.837, "structure_is_by_analogy": true}, {"formula": "Ca2RhAl3", "space_group": "P6_3/mmc", "share_of_atoms": 0.375, "formation_energy_eV_per_atom": -0.609, "structure_is_from": "OQMD"}, {"formula": "RhAl", "space_group": "Pm-3m", "share_of_atoms": 0.125, "formation_energy_eV_per_atom": -1.167, "structure_is_from": "the Materials Project"}], "energy_above_that_mixture_meV_per_atom": 6}, "notes_on_the_results": {"notes": ["No lower state came from starting with parallel or opposed spins."]}, "run_times": {"relaxation_and_ground_state": ["The learned potential PET-MAD, first guess at the structure, which DFT may not use (8 atoms): 12 s on 4 vCPUs (AMD EPYC).", "r²SCAN single point, 8 runs (8 atoms): from 12 s (240 k-points, light settings) to 25 s (540 k-points) on 4 vCPUs (AMD EPYC), summing to 2.4 min.", "r²SCAN single point, 4 runs (16 atoms, spin-polarised, light settings): from 10 s (120 k-points) to 15 s (150 k-points) on 16 vCPUs (AMD EPYC), summing to 50 s.", "r²SCAN relaxation (8 atoms, 240 k-points, 7 steps): 13 s on 16 vCPUs (AMD EPYC).", "r²SCAN single point with band energies (8 atoms, 288 k-points, bands at 244 k-points): 11 s on 16 vCPUs (AMD EPYC).", "Together these used 30 vCPU-minutes."]}}